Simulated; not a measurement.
{"formula": "Ti2NiCu", "space_group": "P4/mmm", "property": "relaxed structure and formation energy", "method": {"name": "r²SCAN", "program": "dft", "known_error": "On magnetic metals in our tests, it missed measured formation enthalpies by 0.08 eV per atom and volumes by 2% on average. Its competing phases and elements may have used any of our builds. Put on one zero, their energies agreed within 0.13 meV per atom in nine of ten, but about one magnetic run in fifty ended in another state."}, "notes": ["A learned potential took the relaxation's first steps, and DFT finished it. No distortion of lower symmetry was looked for, except any that an order of spins or orbitals brings, so the crystal may be unstable against one.", "The hull is built from a list of measured and predicted phases of these elements, in the same method. Most of those were relaxed by a learned potential and then loosely by DFT, which in a few left the potential's cell as it was.", "In our tests the cohesive energies of 22 transition metals missed by 0.4 eV per atom on average, and a compound carries its elements' errors in proportion.", "The states at the Fermi level are averaged over about 0.1 eV.", "The formation energy is relative to ω-Ti (lower in r²SCAN than its usual form), ferromagnetic fcc Ni and fcc Cu.", "r²SCAN can give a metal moments that are too large, or that the real one lacks, and can choose the wrong order."], "caution": "Some of these results are doubtful; see the notes after them.", "values": {"formation_energy_eV_per_atom": -0.196, "energy_above_hull_meV_per_atom": 76, "cohesive_energy_eV_per_atom": 4.67, "band_gap_eV": 0.0, "states_at_fermi_level_per_eV_per_atom": 1.01, "unenhanced_sommerfeld_coefficient_mJ_per_K2_per_mol_of_atoms": 2.38, "density_g_per_cm3": 6.53, "volume_Å3_per_atom": 13.86, "magnetic_order": "antiferromagnetic", "kind_of_order_is_decided_in_this_method": false, "net_moment_μB_per_formula_unit": 0.0, "dimensions_of_bonding": 3, "is_polar": false, "nearest_neighbours_Å": {"Ti–Ni": 2.6, "Ti–Cu": 2.65}, "neighbours": {"Ti": "4 Ni at 2.60 Å, 4 Cu at 2.65 Å and 6 Ti (4 at 2.97, 1 at 3.06 and 1 at 3.24 Å)", "Ni": "8 Ti at 2.60 Å and 4 Ni at 2.97 Å", "Cu": "8 Ti at 2.65 Å and 4 Cu at 2.97 Å"}, "shortest_distances_of_other_pairs_Å": {"Ni–Cu": 3.15}, "lowest_mixture_of_other_formulas": [{"formula": "TiCu", "space_group": "P4/nmm", "share_of_atoms": 0.5, "formation_energy_eV_per_atom": -0.143, "structure_is_from": "the Materials Project"}, {"formula": "TiNi", "space_group": "Cmcm", "share_of_atoms": 0.5, "formation_energy_eV_per_atom": -0.4, "structure_is_from": "the Materials Project"}], "energy_above_that_mixture_meV_per_atom": 76}, "structure": {"cell": {"a": 2.967, "c": 6.298}, "sites": [["Ti", "2g", 0, 0, 0.2426], ["Ni", "1c", 0.5, 0.5, 0], ["Cu", "1d", 0.5, 0.5, 0.5]], "relaxed_in": "r²SCAN", "before_relaxation": {"source": "a calculated one from the Materials Project", "space_group": "P4/mmm", "cell": {"a": 3.043, "c": 6.055}, "sites": [["Ti", "2g", 0, 0, 0.2433], ["Ni", "1c", 0.5, 0.5, 0], ["Cu", "1d", 0.5, 0.5, 0.5]]}}, "notes_on_the_results": {"notes": ["Another structure of this formula, one from the Materials Project in space group Pmm2, lies 25 meV per atom below the crystal. That structure has a formation energy of −0.221 eV per atom and 13.7 Å³ per atom, and is listed with 4 atoms in its primitive cell. On its own mesh of k-points, that structure's gap is zero in r²SCAN.", "The magnetic order is undecided, since the lowest states are too close to rank with confidence."]}, "run_times": {"relaxation_and_ground_state": ["The learned potential PET-OMat, first guess at the structure, which DFT may not use (4 atoms): 8 s on 4 vCPUs (Intel Xeon).", "r²SCAN single point, 13 runs: from 4 s (4 atoms, 810 k-points, light settings) to 28 s (8 atoms, 400 k-points, spin-polarised, light settings) on 4 vCPUs, summing to 3.0 min.", "r²SCAN single point, 2 runs (8 atoms, spin-polarised): 6 s (400 k-points, light settings) and 11 s (1,936 k-points) on 16 vCPUs (AMD EPYC).", "r²SCAN relaxation, 2 runs (4 atoms, 648 k-points, spin-polarised): 19 s (5 steps) and 20 s (6 steps) on 4 vCPUs.", "r²SCAN relaxation, 3 runs (spin-polarised): from 14 s (4 atoms, 3,584 k-points, 5 steps) to 28 s (4 atoms, 3,872 k-points, 6 steps) on 16 vCPUs, summing to 66 s.", "r²SCAN single point, 3 runs (8 atoms, 400 k-points, spin-polarised, light settings): 23 s to 2.9 min each on 4 vCPUs, summing to 4.0 min.", "r²SCAN single point (8 atoms, 400 k-points, spin-polarised, light settings): 2.0 min on 16 vCPUs (Intel Xeon).", "r²SCAN single point with band energies (8 atoms, 1,936 k-points, bands at 207 k-points, spin-polarised): 24 s on 16 vCPUs (AMD EPYC).", "Together these used 91 vCPU-minutes."]}}